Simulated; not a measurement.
{"material": "amorphous Al₀.₇Ta₀.₃O₁.₈ on SiGe₃", "family": "amorphous insulators on silicon, germanium and other cubic channels", "design": {"channel": "SiGe3", "host": "Al", "guest": "Ta", "share": 0.3, "nitrogen": 0}, "what": "one periodic stack of amorphous Al₀.₇Ta₀.₃O₁.₈ and SiGe₃(001), with two interfaces", "formula": "Al35Ta15Ge64O106Si24", "method": "A stack is periodic, with two abrupt interfaces on SiGe₃(001), and has no native oxide, interlayer, hydrogen or fixed charge. The insulator has just enough extra anions to take the electrons of the faces' cut bonds. The channel is an unstrained, ordered cell of eight atoms, and not a random alloy. The insulator was melted and quenched between the faces by the learned potential PET-MAD, with every mass set to 25 u, under restraints that keep the channel whole, its back bonds free of anions, the anions apart and the film unpolarised. Then r²SCAN relaxed it for up to about eight steps at one k-point, with the channel's inner planes held, and lined up the two sides by the potentials at their atoms. The insulator's edges are medians over 6 cells of the glass alone, which PET-MAD quenched and r²SCAN relaxed. They are from PBE0 with 1/ε∞ of exact exchange, in one snapshot of PET-MAD's zero-point and 300 K vibrations. The channel's edges are HSE06's at r²SCAN's lattice, with the valence edge raised as spin–orbit coupling raises r²SCAN's. The code is our DFT code, but for the channel's lattice and spin–orbit shift and the glass's ε∞, which are VASP's.", "check_against_measurements": {"summary": "This method failed its check, against internal photoemission from one group on 12 channels and photoemission from seven groups on silicon. Between channels, a change in the insulator's conduction edge over the channel's valence edge was 0.68 eV off (root mean square), where 0.5 was allowed and predicting no change gives 0.70. A change of insulator was 0.69 eV off for electrons, against 0.64, and 0.87 for holes, against 0.92. Without silica, both were about twice as far off as predicting no change. Against internal photoemission, the conduction edges of insulators other than silica lay 0.5 eV too low on silicon, on average, and 0.5 eV too high on germanium. Barriers for holes were 0.7 eV too high on average, and Al₂O₃'s and HfO₂'s on silicon 0.9 to 2.3 eV too high. Nine of the alloy channels weren't compared, SiGe among them. The channel's gap, which the barrier for electrons subtracts, is unchecked, as are the density, the permittivity and the bonds.", "properties": {}}, "caveats": ["The potential feels no long-range field, and it sets where the ions near the interface end up, and so the interface's dipole. Melting eight pairs again in r²SCAN moved their mean barriers by up to 0.7 eV, and the standard errors leave that out.", "A stack has a gap if r²SCAN gives it over 0.3 eV at its one k-point. The others are averaged in, and the mean is unsound if they are the majority.", "By our own rule, a cell is partly crystallised if its cations' strongest Bragg peak is over half a perfect crystal's. Glassy ones have 0.15 to 0.4 of it, and some lie between.", "The hybrid's gaps of these glasses can miss those of real films by about 2 eV either way. Silica's is 9.9 eV against a measured 8.9 (Afanas'ev and Stesmans, 2000)."], "this_stack": {"electron_barrier_ev": 2.144, "hole_barrier_ev": 3.682, "r2scan_gap_at_one_k_point_ev": 0.502}, "mean_of_all_stacks": {"electron_barrier_ev": 2.256, "hole_barrier_ev": 3.57, "percent_with_a_gap": 90.0}, "partly_crystallised": false, "strongest_bragg_peak_of_the_cations": 0.242, "mean_atom_of_the_channel_faces": {"bonds_to_insulator_anions": 1.938, "bonds_to_insulator_cations": 0.0, "bonds_along_the_face": 0.0, "share_with_under_four_bonds": 0.125}, "largest_force_left_ev_angstrom": 0.089, "quench_ps": 13.8, "structure_from_learned_potential": {"lattice_angstrom": [[11.229, 0.0, 0.0], [0.0, 11.229, 0.0], [0.0, 0.0, 32.886]], "sites_fractional": [["Ge", 0.0217, 0.9949, 0.424], ["Ge", 0.2194, 0.2261, 0.4425], ["Ge", 0.9738, 0.5058, 0.4308], ["Ge", 0.2739, 0.7805, 0.4216], ["Ge", 0.4843, 0.986, 0.4269], ["Ge", 0.7678, 0.2944, 0.435], ["Ge", 0.5083, 0.5106, 0.4163], ["Ge", 0.7132, 0.7234, 0.4294], ["Ge", 0.3645, 0.1351, 0.3881], ["Ge", 0.3674, 0.6276, 0.3795], ["Ge", 0.8676, 0.12, 0.3878], ["Ge", 0.8692, 0.6371, 0.384], ["Si", 0.1209, 0.3726, 0.3909], ["Si", 0.1402, 0.8857, 0.3768], ["Si", 0.6367, 0.3775, 0.3794], ["Si", 0.6224, 0.8745, 0.3845], ["Si", 0.26, 0.0103, 0.3395], ["Si", 0.2396, 0.4936, 0.3439], ["Si", 0.748, 0.9964, 0.3429], ["Si", 0.7559, 0.5044, 0.3405], ["Ge", 0.9976, 0.2501, 0.345], ["Ge", 0.0046, 0.7556, 0.3419], ["Ge", 0.5016, 0.2493, 0.3434], ["Ge", 0.5016, 0.752, 0.3408], ["Ge", 0.1264, 0.1236, 0.2988], ["Ge", 0.3736, 0.3764, 0.2988], ["Ge", 0.1264, 0.6236, 0.2988], ["Ge", 0.3736, 0.8764, 0.2988], ["Ge", 0.6264, 0.1236, 0.2988], ["Ge", 0.8736, 0.3764, 0.2988], ["Ge", 0.6264, 0.6236, 0.2988], ["Ge", 0.8736, 0.8764, 0.2988], ["Ge", 0.0014, 0.9986, 0.2551], ["Ge", 0.2486, 0.2514, 0.2551], ["Ge", 0.0014, 0.4986, 0.2551], ["Ge", 0.2486, 0.7514, 0.2551], ["Ge", 0.5014, 0.9986, 0.2551], ["Ge", 0.7486, 0.2514, 0.2551], ["Ge", 0.5014, 0.4986, 0.2551], ["Ge", 0.7486, 0.7514, 0.2551], ["Ge", 0.3736, 0.1236, 0.2125], ["Ge", 0.3736, 0.6236, 0.2125], ["Ge", 0.8736, 0.1236, 0.2125], ["Ge", 0.8736, 0.6236, 0.2125], ["Si", 0.1264, 0.3764, 0.2125], ["Si", 0.1264, 0.8764, 0.2125], ["Si", 0.6264, 0.3764, 0.2125], ["Si", 0.6264, 0.8764, 0.2125], ["Si", 0.2486, 0.9986, 0.1707], ["Si", 0.2486, 0.4986, 0.1707], ["Si", 0.7486, 0.9986, 0.1707], ["Si", 0.7486, 0.4986, 0.1707], ["Ge", 0.0014, 0.2514, 0.1707], ["Ge", 0.0014, 0.7514, 0.1707], ["Ge", 0.5014, 0.2514, 0.1707], ["Ge", 0.5014, 0.7514, 0.1707], ["Ge", 0.1264, 0.1236, 0.128], ["Ge", 0.3736, 0.3764, 0.128], ["Ge", 0.1264, 0.6236, 0.128], ["Ge", 0.3736, 0.8764, 0.128], ["Ge", 0.6264, 0.1236, 0.128], ["Ge", 0.8736, 0.3764, 0.128], ["Ge", 0.6264, 0.6236, 0.128], ["Ge", 0.8736, 0.8764, 0.128], ["Ge", 0.0, 0.9995, 0.0829], ["Ge", 0.2553, 0.2478, 0.0824], ["Ge", 0.0025, 0.4956, 0.0834], ["Ge", 0.253, 0.7527, 0.0827], ["Ge", 0.5061, 0.9965, 0.082], ["Ge", 0.7502, 0.2516, 0.0836], ["Ge", 0.4912, 0.5092, 0.0865], ["Ge", 0.7552, 0.7487, 0.0859], ["Ge", 0.3813, 0.1217, 0.036], ["Ge", 0.3753, 0.6255, 0.0384], ["Ge", 0.8669, 0.1182, 0.0391], ["Ge", 0.8795, 0.6274, 0.0419], ["Si", 0.1291, 0.3735, 0.0412], ["Si", 0.138, 0.8859, 0.0406], ["Si", 0.631, 0.4016, 0.0489], ["Si", 0.6424, 0.8725, 0.0427], ["Si", 0.2281, 0.0246, 0.9932], ["Si", 0.2404, 0.5028, 0.9992], ["Si", 0.7776, 0.9653, 0.9964], ["Si", 0.7319, 0.5292, 0.0031], ["Ge", 0.0145, 0.23, 0.9994], ["Ge", 0.0274, 0.7402, 0.0014], ["Ge", 0.5398, 0.2584, 0.0074], ["Ge", 0.5302, 0.7392, 0.9996], ["O", 0.8587, 0.2386, 0.6643], ["O", 0.4208, 0.1748, 0.5987], ["O", 0.8422, 0.431, 0.448], ["O", 0.462, 0.108, 0.7473], ["Al", 0.2977, 0.0613, 0.8083], ["Ta", 0.1908, 0.2717, 0.8362], ["O", 0.1601, 0.0852, 0.8356], ["O", 0.5606, 0.0345, 0.4706], ["O", 0.2792, 0.647, 0.9218], ["O", 0.8214, 0.8836, 0.5482], ["O", 0.8566, 0.3885, 0.8907], ["O", 0.7906, 0.6091, 0.8665], ["Al", 0.6372, 0.2686, 0.8162], ["O", 0.5172, 0.9035, 0.7202], ["O", 0.0436, 0.2367, 0.8723], ["O", 0.044, 0.9497, 0.596], ["O", 0.9419, 0.3587, 0.5303], ["O", 0.286, 0.5328, 0.7148], ["Ta", 0.6553, 0.0532, 0.7458], ["O", 0.4675, 0.2369, 0.5167], ["O", 0.8271, 0.8161, 0.8283], ["Al", 0.4127, 0.923, 0.9278], ["O", 0.3941, 0.3883, 0.5764], ["O", 0.7583, 0.5791, 0.7879], ["Al", 0.8844, 0.1879, 0.7802], ["O", 0.4261, 0.6858, 0.6853], ["Al", 0.8096, 0.0337, 0.5596], ["O", 0.6041, 0.6138, 0.4418], ["O", 0.0094, 0.1603, 0.7466], ["O", 0.0778, 0.9798, 0.6851], ["Al", 0.1219, 0.6239, 0.9277], ["Al", 0.9932, 0.3147, 0.6539], ["O", 0.2992, 0.2612, 0.8935], ["O", 0.5788, 0.7926, 0.8108], ["Al", 0.4405, 0.5518, 0.7146], ["O", 0.7298, 0.1417, 0.5305], ["Ta", 0.9647, 0.7964, 0.5816], ["Ta", 0.3611, 0.9628, 0.7294], ["O", 0.855, 0.8273, 0.6253], ["O", 0.3289, 0.301, 0.6533], ["O", 0.732, 0.1687, 0.9028], ["O", 0.2542, 0.8268, 0.7277], ["Ta", 0.5219, 0.5947, 0.5645], ["O", 0.6359, 0.1128, 0.7993], ["Al", 0.759, 0.7471, 0.529], ["O", 0.1174, 0.1005, 0.4486], ["Ta", 0.714, 0.768, 0.8678], ["Al", 0.9338, 0.8698, 0.9286], ["O", 0.3768, 0.9303, 0.7902], ["O", 0.6377, 0.6254, 0.9847], ["O", 0.3252, 0.2205, 0.8094], ["Al", 0.1496, 0.2434, 0.7419], ["Al", 0.0742, 0.3343, 0.5623], ["O", 0.1928, 0.7153, 0.46], ["Al", 0.5517, 0.785, 0.6847], ["O", 0.3446, 0.0466, 0.6799], ["O", 0.9856, 0.9796, 0.8975], ["O", 0.3823, 0.8754, 0.4449], ["O", 0.2175, 0.0713, 0.7531], ["O", 0.3056, 0.4283, 0.9639], ["O", 0.5951, 0.1983, 0.6965], ["Al", 0.4229, 0.1654, 0.8821], ["O", 0.9988, 0.5871, 0.4799], ["O", 0.0946, 0.6914, 0.7008], ["O", 0.5343, 0.5191, 0.6194], ["Al", 0.5993, 0.1541, 0.4996], ["Al", 0.0167, 0.078, 0.8595], ["O", 0.8024, 0.4404, 0.974], ["O", 0.5677, 0.6717, 0.8799], ["O", 0.947, 0.2685, 0.9513], ["O", 0.8058, 0.3014, 0.8077], ["O", 0.0511, 0.7851, 0.5319], ["O", 0.6227, 0.3944, 0.9237], ["Al", 0.3556, 0.2459, 0.5559], ["O", 0.0126, 0.895, 0.7622], ["O", 0.5057, 0.5817, 0.7619], ["O", 0.7677, 0.7551, 0.4769], ["O", 0.5492, 0.3265, 0.7737], ["O", 0.2825, 0.9632, 0.9538], ["O", 0.6215, 0.9286, 0.8718], ["Al", 0.3243, 0.1427, 0.6385], ["O", 0.4027, 0.0467, 0.8496], ["Ta", 0.1319, 0.5854, 0.8315], ["Ta", 0.4781, 0.363, 0.625], ["O", 0.2026, 0.0747, 0.6166], ["O", 0.0392, 0.2482, 0.6066], ["Ta", 0.6343, 0.679, 0.7713], ["Al", 0.2779, 0.4149, 0.9097], ["O", 0.1083, 0.3154, 0.6928], ["Al", 0.0766, 0.5434, 0.6159], ["Al", 0.733, 0.9088, 0.6392], ["Al", 0.8778, 0.9199, 0.7935], ["O", 0.5317, 0.2576, 0.8607], ["O", 0.434, 0.4263, 0.4535], ["O", 0.1108, 0.4568, 0.9199], ["O", 0.0841, 0.4915, 0.5642], ["Al", 0.1087, 0.7745, 0.7456], ["O", 0.3064, 0.6427, 0.835], ["O", 0.9855, 0.4933, 0.8252], ["O", 0.9149, 0.0641, 0.8157], ["O", 0.8648, 0.2018, 0.4643], ["O", 0.3781, 0.648, 0.5577], ["O", 0.398, 0.841, 0.88], ["O", 0.6259, 0.2799, 0.6229], ["Al", 0.0692, 0.0205, 0.7343], ["O", 0.7808, 0.1582, 0.7414], ["O", 0.9479, 0.1146, 0.5485], ["O", 0.0285, 0.7485, 0.946], ["O", 0.1137, 0.3142, 0.7885], ["O", 0.489, 0.4148, 0.6917], ["O", 0.7484, 0.0518, 0.6093], ["O", 0.6578, 0.7163, 0.7177], ["O", 0.1934, 0.2303, 0.551], ["O", 0.6499, 0.4256, 0.8393], ["Al", 0.2416, 0.4032, 0.6858], ["Al", 0.0017, 0.3483, 0.9076], ["O", 0.6434, 0.2874, 0.4725], ["Al", 0.1443, 0.9432, 0.6403], ["O", 0.7183, 0.0121, 0.6821], ["O", 0.2123, 0.531, 0.6453], ["O", 0.0835, 0.6651, 0.8761], ["Al", 0.6452, 0.0399, 0.911], ["O", 0.4157, 0.4836, 0.8897], ["O", 0.2131, 0.4363, 0.8523], ["O", 0.1296, 0.1261, 0.9837], ["Ta", 0.2404, 0.6823, 0.6754], ["Ta", 0.8177, 0.4778, 0.8342], ["O", 0.2996, 0.3023, 0.731], ["O", 0.5697, 0.4796, 0.5263], ["O", 0.2398, 0.818, 0.6436], ["O", 0.8709, 0.6457, 0.5507], ["O", 0.6021, 0.8325, 0.6396], ["O", 0.4883, 0.0671, 0.9212], ["O", 0.1098, 0.6794, 0.7864], ["O", 0.6997, 0.9907, 0.9575], ["Ta", 0.4689, 0.2724, 0.7304], ["Al", 0.0569, 0.7529, 0.4811], ["O", 0.6247, 0.7194, 0.552], ["O", 0.9006, 0.8971, 0.9826], ["O", 0.4851, 0.8112, 0.9555], ["Al", 0.9599, 0.5286, 0.5297], ["Al", 0.4829, 0.9124, 0.8366], ["Ta", 0.3956, 0.6646, 0.8813], ["Al", 0.8725, 0.2201, 0.516], ["Ta", 0.7555, 0.3068, 0.9349], ["Al", 0.5202, 0.3747, 0.4928], ["O", 0.6697, 0.2242, 0.9801], ["O", 0.7977, 0.8076, 0.9131], ["O", 0.9883, 0.8717, 0.4548], ["O", 0.0555, 0.6944, 0.6126], ["Al", 0.5465, 0.4072, 0.8782], ["O", 0.1374, 0.6026, 0.9851], ["O", 0.7509, 0.9257, 0.7617], ["Al", 0.082, 0.1074, 0.5822], ["Ta", 0.7171, 0.167, 0.6549], ["O", 0.9741, 0.4582, 0.6398]]}, "structure_after_r2scan": {"lattice_angstrom": [[11.229, 0.0, 0.0], [0.0, 11.229, 0.0], [0.0, 0.0, 32.886]], "sites_fractional": [["Ge", 0.0317, 0.9893, 0.4262], ["Ge", 0.2209, 0.2262, 0.4453], ["Ge", 0.9736, 0.5069, 0.4311], ["Ge", 0.2753, 0.7793, 0.4227], ["Ge", 0.4805, 0.989, 0.4252], ["Ge", 0.7521, 0.318, 0.4386], ["Ge", 0.5067, 0.5123, 0.4177], ["Ge", 0.7127, 0.7254, 0.4277], ["Ge", 0.3595, 0.1374, 0.3891], ["Ge", 0.3662, 0.6265, 0.3793], ["Ge", 0.8859, 0.1018, 0.385], ["Ge", 0.8705, 0.6376, 0.3845], ["Si", 0.1227, 0.369, 0.3934], ["Si", 0.142, 0.8823, 0.3762], ["Si", 0.634, 0.3764, 0.3794], ["Si", 0.6198, 0.8758, 0.385], ["Si", 0.2599, 0.0112, 0.3398], ["Si", 0.2368, 0.492, 0.344], ["Si", 0.7455, 0.9952, 0.3429], ["Si", 0.7566, 0.504, 0.3409], ["Ge", 0.9988, 0.2532, 0.3458], ["Ge", 0.004, 0.7552, 0.3412], ["Ge", 0.4987, 0.2463, 0.3433], ["Ge", 0.501, 0.7521, 0.3407], ["Ge", 0.1264, 0.1236, 0.2988], ["Ge", 0.3736, 0.3764, 0.2988], ["Ge", 0.1264, 0.6236, 0.2988], ["Ge", 0.3736, 0.8764, 0.2988], ["Ge", 0.6264, 0.1236, 0.2988], ["Ge", 0.8736, 0.3764, 0.2988], ["Ge", 0.6264, 0.6236, 0.2988], ["Ge", 0.8736, 0.8764, 0.2988], ["Ge", 0.0014, 0.9986, 0.2551], ["Ge", 0.2486, 0.2514, 0.2551], ["Ge", 0.0014, 0.4986, 0.2551], ["Ge", 0.2486, 0.7514, 0.2551], ["Ge", 0.5014, 0.9986, 0.2551], ["Ge", 0.7486, 0.2514, 0.2551], ["Ge", 0.5014, 0.4986, 0.2551], ["Ge", 0.7486, 0.7514, 0.2551], ["Ge", 0.3736, 0.1236, 0.2125], ["Ge", 0.3736, 0.6236, 0.2125], ["Ge", 0.8736, 0.1236, 0.2125], ["Ge", 0.8736, 0.6236, 0.2125], ["Si", 0.1264, 0.3764, 0.2125], ["Si", 0.1264, 0.8764, 0.2125], ["Si", 0.6264, 0.3764, 0.2125], ["Si", 0.6264, 0.8764, 0.2125], ["Si", 0.2486, 0.9986, 0.1707], ["Si", 0.2486, 0.4986, 0.1707], ["Si", 0.7486, 0.9986, 0.1707], ["Si", 0.7486, 0.4986, 0.1707], ["Ge", 0.0014, 0.2514, 0.1707], ["Ge", 0.0014, 0.7514, 0.1707], ["Ge", 0.5014, 0.2514, 0.1707], ["Ge", 0.5014, 0.7514, 0.1707], ["Ge", 0.1264, 0.1236, 0.128], ["Ge", 0.3736, 0.3764, 0.128], ["Ge", 0.1264, 0.6236, 0.128], ["Ge", 0.3736, 0.8764, 0.128], ["Ge", 0.6264, 0.1236, 0.128], ["Ge", 0.8736, 0.3764, 0.128], ["Ge", 0.6264, 0.6236, 0.128], ["Ge", 0.8736, 0.8764, 0.128], ["Ge", 0.9979, 0.9989, 0.0831], ["Ge", 0.2536, 0.2471, 0.0828], ["Ge", 0.0009, 0.4953, 0.0839], ["Ge", 0.2519, 0.7521, 0.0828], ["Ge", 0.505, 0.9963, 0.0823], ["Ge", 0.75, 0.2499, 0.0843], ["Ge", 0.4896, 0.509, 0.0868], ["Ge", 0.7539, 0.7483, 0.0858], ["Ge", 0.3741, 0.1171, 0.0358], ["Ge", 0.3699, 0.6215, 0.0377], ["Ge", 0.8614, 0.1154, 0.0387], ["Ge", 0.8742, 0.6225, 0.0414], ["Si", 0.1232, 0.3685, 0.0416], ["Si", 0.1324, 0.8819, 0.0405], ["Si", 0.6292, 0.4001, 0.0498], ["Si", 0.636, 0.869, 0.0425], ["Si", 0.2198, 0.0197, 0.9934], ["Si", 0.2318, 0.4972, 0.9999], ["Si", 0.7685, 0.9635, 0.9968], ["Si", 0.725, 0.525, 0.0025], ["Ge", 0.0088, 0.2255, 0.9996], ["Ge", 0.0246, 0.7319, 0.0023], ["Ge", 0.5387, 0.2512, 0.0112], ["Ge", 0.5244, 0.7345, 0.0], ["O", 0.8419, 0.2324, 0.6633], ["O", 0.4078, 0.1673, 0.5996], ["O", 0.8362, 0.4461, 0.4511], ["O", 0.4495, 0.0997, 0.7467], ["Al", 0.2826, 0.0511, 0.8092], ["Ta", 0.1764, 0.2631, 0.8362], ["O", 0.1448, 0.0758, 0.8356], ["O", 0.5546, 0.047, 0.4681], ["O", 0.2649, 0.6436, 0.9224], ["O", 0.8169, 0.8827, 0.5467], ["O", 0.8427, 0.3788, 0.8905], ["O", 0.7765, 0.6, 0.8672], ["Al", 0.6222, 0.2608, 0.8169], ["O", 0.501, 0.8935, 0.7203], ["O", 0.0295, 0.2283, 0.872], ["O", 0.0313, 0.9471, 0.5966], ["O", 0.9346, 0.353, 0.5275], ["O", 0.2686, 0.5263, 0.7161], ["Ta", 0.641, 0.0452, 0.746], ["O", 0.4589, 0.2403, 0.5187], ["O", 0.8092, 0.8057, 0.8279], ["Al", 0.4014, 0.9144, 0.9285], ["O", 0.3737, 0.3829, 0.5785], ["O", 0.7436, 0.5669, 0.7879], ["Al", 0.8681, 0.1789, 0.7805], ["O", 0.4103, 0.6784, 0.6866], ["Al", 0.8015, 0.0323, 0.5587], ["O", 0.6043, 0.6157, 0.4409], ["O", 0.9949, 0.1522, 0.7473], ["O", 0.0639, 0.9719, 0.6861], ["Al", 0.1084, 0.6174, 0.9281], ["Al", 0.9762, 0.3098, 0.6536], ["O", 0.2847, 0.2524, 0.8935], ["O", 0.5623, 0.785, 0.8111], ["Al", 0.4229, 0.5463, 0.7168], ["O", 0.7252, 0.1394, 0.5281], ["Ta", 0.9532, 0.7935, 0.5819], ["Ta", 0.3456, 0.9538, 0.73], ["O", 0.8379, 0.8249, 0.6239], ["O", 0.3145, 0.2956, 0.6542], ["O", 0.7182, 0.1623, 0.9024], ["O", 0.2393, 0.8157, 0.7287], ["Ta", 0.5142, 0.608, 0.5683], ["O", 0.622, 0.1051, 0.7992], ["Al", 0.7526, 0.7473, 0.5273], ["O", 0.1144, 0.1002, 0.4516], ["Ta", 0.701, 0.7594, 0.8694], ["Al", 0.9215, 0.8633, 0.93], ["O", 0.3636, 0.9231, 0.7904], ["O", 0.6313, 0.6212, 0.9842], ["O", 0.3087, 0.2096, 0.8088], ["Al", 0.1314, 0.2393, 0.742], ["Al", 0.0608, 0.3291, 0.5619], ["O", 0.1941, 0.7166, 0.4614], ["Al", 0.5377, 0.7754, 0.6855], ["O", 0.3312, 0.0387, 0.6803], ["O", 0.9709, 0.9696, 0.8969], ["O", 0.3813, 0.8774, 0.4446], ["O", 0.2037, 0.06, 0.7537], ["O", 0.2922, 0.423, 0.9636], ["O", 0.5795, 0.1976, 0.696], ["Al", 0.4087, 0.1559, 0.8831], ["O", 0.0008, 0.5868, 0.4806], ["O", 0.078, 0.6851, 0.7015], ["O", 0.5163, 0.5195, 0.6214], ["Al", 0.5905, 0.1612, 0.4997], ["Al", 0.0019, 0.0699, 0.8597], ["O", 0.7909, 0.4369, 0.9718], ["O", 0.5551, 0.6634, 0.8803], ["O", 0.9373, 0.2618, 0.9515], ["O", 0.7895, 0.2923, 0.8075], ["O", 0.0463, 0.781, 0.5338], ["O", 0.6066, 0.3828, 0.9244], ["Al", 0.3434, 0.24, 0.5573], ["O", 0.9974, 0.8864, 0.7629], ["O", 0.4902, 0.5754, 0.7637], ["O", 0.7656, 0.7581, 0.4756], ["O", 0.5333, 0.3175, 0.7743], ["O", 0.2713, 0.9568, 0.9536], ["O", 0.6093, 0.9206, 0.8726], ["Al", 0.3121, 0.1375, 0.6396], ["O", 0.388, 0.0379, 0.8503], ["Ta", 0.1174, 0.5762, 0.8323], ["Ta", 0.4624, 0.3629, 0.6259], ["O", 0.188, 0.0723, 0.6184], ["O", 0.0236, 0.2444, 0.6064], ["Ta", 0.6206, 0.6708, 0.7723], ["Al", 0.2635, 0.4058, 0.9101], ["O", 0.0908, 0.3099, 0.6929], ["Al", 0.0602, 0.5384, 0.6168], ["Al", 0.714, 0.9044, 0.6379], ["Al", 0.8621, 0.9106, 0.7939], ["O", 0.5148, 0.2491, 0.8607], ["O", 0.4306, 0.4354, 0.4561], ["O", 0.0977, 0.4495, 0.9195], ["O", 0.0692, 0.4863, 0.5652], ["Al", 0.0928, 0.7656, 0.7467], ["O", 0.2915, 0.6364, 0.8366], ["O", 0.9704, 0.485, 0.8262], ["O", 0.899, 0.0552, 0.8157], ["O", 0.8476, 0.2077, 0.4592], ["O", 0.3704, 0.6582, 0.5603], ["O", 0.386, 0.8331, 0.8806], ["O", 0.6105, 0.2789, 0.622], ["Al", 0.0553, 0.0124, 0.7354], ["O", 0.766, 0.1499, 0.7409], ["O", 0.9408, 0.1116, 0.5465], ["O", 0.0166, 0.7416, 0.9469], ["O", 0.0995, 0.3095, 0.7888], ["O", 0.4713, 0.4107, 0.6932], ["O", 0.7324, 0.0476, 0.6078], ["O", 0.6428, 0.706, 0.7184], ["O", 0.1803, 0.223, 0.5519], ["O", 0.6343, 0.4168, 0.8401], ["Al", 0.2258, 0.3971, 0.6867], ["Al", 0.9879, 0.3405, 0.9077], ["O", 0.6355, 0.3028, 0.4773], ["Al", 0.1308, 0.9395, 0.6411], ["O", 0.6951, 0.0075, 0.6806], ["O", 0.1961, 0.5251, 0.6461], ["O", 0.0677, 0.6574, 0.8764], ["Al", 0.6333, 0.0329, 0.9115], ["O", 0.4004, 0.4754, 0.8901], ["O", 0.2003, 0.4278, 0.8522], ["O", 0.1233, 0.1226, 0.9829], ["Ta", 0.2245, 0.6771, 0.6764], ["Ta", 0.8024, 0.4691, 0.8347], ["O", 0.282, 0.2943, 0.7311], ["O", 0.5547, 0.4864, 0.5318], ["O", 0.2248, 0.8126, 0.6444], ["O", 0.8608, 0.6427, 0.5492], ["O", 0.5869, 0.8206, 0.6397], ["O", 0.4761, 0.0594, 0.9216], ["O", 0.0959, 0.6699, 0.7871], ["O", 0.6896, 0.9839, 0.9574], ["Ta", 0.4528, 0.2653, 0.7308], ["Al", 0.0574, 0.7493, 0.4828], ["O", 0.619, 0.7281, 0.5519], ["O", 0.8912, 0.8969, 0.9827], ["O", 0.4755, 0.8022, 0.9552], ["Al", 0.9512, 0.5257, 0.5288], ["Al", 0.47, 0.9037, 0.8376], ["Ta", 0.382, 0.6567, 0.8825], ["Al", 0.8666, 0.2141, 0.5121], ["Ta", 0.7422, 0.2993, 0.9354], ["Al", 0.5078, 0.3833, 0.4974], ["O", 0.6635, 0.2152, 0.9814], ["O", 0.7867, 0.7981, 0.9142], ["O", 0.9902, 0.8693, 0.4566], ["O", 0.0391, 0.6893, 0.6139], ["Al", 0.5309, 0.3979, 0.879], ["O", 0.1271, 0.5959, 0.9852], ["O", 0.7372, 0.9173, 0.761], ["Al", 0.0727, 0.1051, 0.5821], ["Ta", 0.699, 0.1638, 0.6537], ["O", 0.9568, 0.4538, 0.6403]]}, "definitions": "The barrier for holes is the channel's valence edge less the insulator's, and that for electrons is the insulator's conduction edge less the channel's. By our own rule, the glass's valence edge passes over one filled level for every 20 anions, which in oxides usually puts it 0.2 to 0.7 eV under the highest, and with nitrogen can put it further. Its conduction edge passes over up to as many empty levels that are spread over fewer than ten atoms.", "run_times": ["r²SCAN and HSE06 on the channel's crystal in our DFT code (8 atoms): 227 s on 16 vCPUs (AMD EPYC).", "melt, quench and vibrations of the glass with PET-MAD, 6 runs (112 atoms): 2,034 to 2,178 s each on 4 vCPUs (AMD EPYC).", "r²SCAN relaxation of the glass in our DFT code, 6 runs (112 atoms): 104 to 454 s each on 16 vCPUs (AMD EPYC, Intel Xeon).", "levels of the glass in our DFT code, once with HSE06 and twice with dielectric-dependent PBE0, 6 runs (112 atoms): 170 to 621 s each on 16 vCPUs (AMD EPYC, Intel Xeon).", "melt and quench of the insulator on the channel with PET-MAD, 10 runs (244 atoms): 523 to 1,383 s each on 16 vCPUs (Intel Xeon).", "r²SCAN relaxation of the stack in our DFT code, 10 runs (244 atoms): 176 to 555 s each on 16 vCPUs (AMD EPYC, Intel Xeon)."]}